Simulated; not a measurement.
{"formula": "MnGa2Se2S2", "space_group": "C2", "property": "altermagnetism and spin splitting", "method": {"name": "r²SCAN", "program": "dft", "known_error": "Its classing of a given order agreed with a second analysis for all 137 antiferromagnets in our tests, so it is as sure as the calculated order and structure."}, "notes": ["These values belong to the calculated collinear order, which may well not be the real one, and another order would have others.", "In the calculated order, spins are parallel out to 5.53 Å, and opposed in all of the Mn–Mn pairs at 5.65 Å and in half at 6.56 Å. The real crystal's pattern can be another.", "The remaining notes are on the crystal's structure and ground state.", "r²SCAN can choose the wrong magnetic order, or give one to a crystal that really has none."], "caution": "The crystal's structure or ground state is in some doubt; see the notes after the results.", "structure": {"cell": {"a": 7.829, "b": 10.535, "c": 5.525, "beta": 133.8}, "sites": [["Mn", "2a", 0, 0, 0], ["Ga", "2a", 0, 0.5078, 0], ["Ga", "2b", 0, 0.2632, 0.5], ["Se", "4c", 0.232, 0.6437, 0.4867], ["S", "4c", 0.2311, 0.3793, 0.9875]], "relaxed_in": "r²SCAN", "starting_structure": "a calculated one from the Open Quantum Materials Database"}, "values": {"is_altermagnet": false, "largest_spin_moment_within_a_sphere_μB": 4.21}, "ground_state": {"method": "r²SCAN", "program": "dft", "energy_above_hull_meV_per_atom": 4, "magnetic_order": "antiferromagnetic"}, "notes_on_the_results": {"notes": ["It isn't an altermagnet, since a translation takes one spin's atoms to the other's, which makes the two spins' bands the same at every k-point. None of the orders that were searched is one.", "The remaining notes are on the crystal's structure and ground state.", "Without a U, the gap in r²SCAN of a compound with moments on an open d shell can be several times too narrow."]}}